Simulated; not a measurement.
{"material": "amorphous Sn₆₇Zn₂₆W₇ oxide", "nominal_atomic_percent": {"O": 64.41, "Sn": 23.84, "W": 2.49, "Zn": 9.25}, "how_its_cells_were_made": "The learned potential PET-MAD-S 1.6 cooled 6 melts of about 100 atoms (starting temperature 3200 to 3800 K) at 69 to 83 K/ps, with its pressure corrected to DFT's, to 45% of their starting temperature, and then to 300 K in a few ps. VASP, in r²SCAN+rVV10 without spin, then relaxed each glass's atoms and volume at 0 K. Springs kept the hot anions from pairing. So fast a quench leaves more disorder than a real glass has, and the composition may really crystallise or unmix.", "cell": "Number 6 of 6. One cell's values scatter about the glass's.", "atoms_in_the_cell": {"O": 63, "Sn": 24, "W": 2, "Zn": 9}, "structure": {"method": "A learned potential's quench, last relaxed in r²SCAN+rVV10 by our DFT code.", "cubic_cell_side_angstrom": 10.839, "positions_angstrom": {"O": [[10.72, 9.54, 4.56], [9.51, 7.19, 3.63], [2.65, 1.94, 1.67], [2.04, 8.37, 3.57], [7.5, 3.28, 0.95], [1.38, 4.98, 10.03], [9.6, 6.68, 6.23], [9.76, 7.6, 9.39], [9.86, 1.08, 5.21], [5.9, 6.93, 10.16], [5.22, 1.23, 0.56], [3.72, 8.19, 8.87], [0.53, 7.6, 1.21], [1.32, 7.74, 8.55], [3.91, 7.16, 5.65], [1.15, 5.43, 7.0], [8.42, 5.63, 0.3], [8.82, 1.56, 2.38], [9.32, 10.49, 9.69], [4.8, 1.85, 7.45], [3.29, 4.45, 1.27], [0.55, 3.52, 1.65], [7.08, 1.85, 5.12], [2.23, 9.72, 6.49], [5.43, 9.03, 0.77], [6.65, 7.34, 2.61], [8.45, 1.42, 7.96], [8.11, 9.78, 3.91], [3.74, 10.62, 9.36], [1.68, 1.64, 5.64], [3.84, 5.61, 8.36], [0.74, 0.26, 8.05], [6.63, 10.18, 6.52], [4.36, 0.83, 4.38], [9.48, 2.99, 10.22], [8.44, 4.19, 5.63], [7.19, 7.26, 5.49], [3.42, 2.85, 9.51], [0.28, 3.78, 4.72], [5.57, 5.08, 4.07], [1.33, 5.77, 3.08], [10.48, 2.77, 7.52], [0.92, 1.64, 10.53], [3.17, 3.73, 6.47], [6.25, 0.13, 2.66], [10.42, 10.21, 1.53], [3.14, 3.77, 3.8], [8.42, 8.25, 0.84], [1.25, 9.74, 10.41], [5.09, 9.11, 4.27], [5.95, 4.62, 6.72], [6.06, 3.19, 9.32], [0.74, 1.01, 3.05], [5.31, 2.72, 2.64], [9.04, 4.74, 2.84], [3.08, 7.12, 0.55], [6.39, 10.81, 9.32], [3.02, 10.15, 1.83], [3.98, 6.67, 2.82], [8.0, 5.42, 8.59], [5.71, 5.15, 1.41], [7.11, 8.49, 8.6], [9.45, 9.57, 6.83]], "Sn": [[8.98, 8.35, 5.23], [10.26, 1.41, 9.13], [7.93, 10.27, 8.03], [9.42, 3.27, 1.53], [6.24, 10.8, 4.73], [1.42, 0.24, 1.16], [7.89, 7.08, 9.79], [2.56, 6.51, 9.53], [5.33, 9.07, 9.59], [4.91, 1.4, 9.45], [2.2, 9.6, 8.57], [5.08, 7.06, 1.14], [4.62, 3.85, 7.95], [1.18, 3.51, 6.51], [9.77, 0.08, 3.36], [5.49, 7.13, 4.46], [1.45, 2.85, 3.36], [4.29, 0.74, 2.29], [7.72, 3.99, 9.96], [10.27, 8.91, 10.81], [8.76, 2.35, 6.21], [2.07, 3.36, 0.1], [0.5, 10.75, 6.07], [8.47, 6.52, 2.12]], "W": [[1.96, 7.16, 2.3], [4.55, 4.33, 2.62]], "Zn": [[7.01, 9.28, 2.01], [6.9, 1.63, 1.57], [9.92, 5.37, 4.63], [2.96, 5.86, 6.5], [3.63, 1.71, 5.92], [6.43, 3.68, 5.12], [7.63, 5.74, 6.68], [3.24, 8.91, 5.06], [10.71, 6.79, 7.75]]}}, "density": {"method": "The volume that VASP's r²SCAN+rVV10 gave after the learned potential's quench.", "known_error": "It was 4% from the measured density (root mean square) in 45 oxide glasses and dense films.", "g_per_cm3": 6.28}, "thermal_conductivity": {"method": "Calculated by the harmonic theory of Allen and Feldman, in r²SCAN+rVV10 without spin, by our plane-wave PAW DFT code. That relaxed the cell's atoms again at its volume, to 0.003 eV/Å, and found its force constants by perturbation theory, at 500 eV and Γ. They were interpolated to 4×4×4 wavevectors, with the long-ranged forces of the Born charges. A mode's diffusivity sums its couplings to the others by the heat flux, and we gave that sum's delta function a Gaussian's standard deviation of 1.1 meV, which is four spacings of the lower half of the modes. The modes have Bose–Einstein statistics, and the structure is frozen at every temperature. Anharmonicity, the long free paths of sound waves, any electrons' heat and a film's interfaces are left out.", "known_error": "It usually reads low, and it failed its check on films. For about 55 bulk oxide glasses at room temperature, it gave a median 0.8 of the measured value, and 0.65 to 1.1 for eight in ten. About a quarter of those were measured as diffusivities, which we multiplied by our own heat capacities. For 19 oxide and nitride films the median was 0.8 too, but that range was 0.5 to 1.6, and it predicted the changes between one laboratory's films no better than assuming none. In–Zn and In–Ga–Zn oxides read 0.45 to 0.75, and no oxide of Hf or Zr could be checked. Other temperatures are nearly unchecked, and the cold values can be much lower still, as Si₃N₄'s was at 100 K.", "at_300_k_w_per_m_k": 0.758, "along_x_y_and_z_at_300_k_w_per_m_k": [0.747, 0.783, 0.743], "by_temperature_w_per_m_k": {"100 K": 0.422, "150 K": 0.557, "200 K": 0.649, "250 K": 0.713, "300 K": 0.758, "400 K": 0.813, "500 K": 0.844, "600 K": 0.862}}, "dielectric_response": {"method": "Perturbation theory in r²SCAN+rVV10 by our DFT code, on a shifted 2×2×2 mesh, with the ions' part from the harmonic modes at Γ. One soft mode can dominate that part in a cell.", "known_error": "These weren't themselves checked against measurements. In 356 oxide cells both constants were a median 2% above those of a method in VASP, whose static constant erred by about 25% against measured oxides. That one was 1.6 to 1.8 times too high for five of nine films with much La or Zr, and only 0.4 to 0.6 of the four highest measured constants, those of Nb₂O₅, SrTa₂O₆, LaLuO₃ and a bismuth borate.", "electronic_dielectric_constant": 4.14, "static_dielectric_constant": 13.8, "mean_born_charges_e": {"O": -2.03, "Sn": 4.05, "W": 5.34, "Zn": 2.25}}, "run_times": ["r²SCAN+rVV10 relaxation, perturbation theory with a field and Allen–Feldman sums in our DFT code (98 atoms): 616 s on 16 vCPUs (AMD EPYC)."]}